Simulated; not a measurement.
{"formula": "IrAgZn2", "space_group": "P4/mmm", "property": "Mössbauer parameters", "of": {"nucleus": "193Ir"}, "method": {"name": "r²SCAN", "program": "dft", "known_error": "These runs use's own PAW data, which differ from the ground state's."}, "notes": ["Spin–orbit coupling is left out, which can move the gradients at and beside Ir. In our tests it moved some heavy elements' by next to nothing, and Bi's in Bi₂Se₃ by over half."], "values": {"sites": {"Ir": {"isomer_shift_mm_per_s": -0.97, "quadrupole_splitting_mm_per_s": 2.76, "Vzz_1e21_V_per_m2": 17.9, "asymmetry": 0, "Vzz_axis": "along c"}}}, "structure": {"cell": {"a": 2.99, "c": 6.501}, "sites": [["Ir", "1a", 0, 0, 0], ["Ag", "1b", 0, 0, 0.5], ["Zn", "2h", 0.5, 0.5, 0.2289]], "relaxed_in": "r²SCAN", "starting_structure": "a calculated one from the Alexandria database"}, "ground_state": {"method": "r²SCAN", "program": "dft", "energy_above_hull_meV_per_atom": 61, "magnetic_order": "none"}, "notes_on_the_results": {"notes": ["The parameters are for atoms at rest. Velocities are for the γ ray of 73 keV. The splitting has the sign of eQVzz, for the ground level's tabulated quadrupole moment Q of +751 mb (Stone, IAEA, INDC(NDS)-0833, 2021).", "By Löwdin's projections in the DFT code, Ir's d orbitals hold 8.55 electrons, and dxy + dx²−y² − (dxz + dyz)/2 − dz² is −0.10, with z along the axis of Vzz. These counts move charge from anions to cations, so they compare only between sites with like neighbours, and to about 0.03 electron. A positive imbalance makes Vzz more positive, but uneven p orbitals, which aren't counted, often outweigh it.", "The isomer shift is against Ir metal, from the density at the nucleus by a straight line that is fitted to the measured shifts of 7 sites. So few sites make the known error itself unsure, and five of them are complex ions, which we calculated in salts of our own choice."]}, "run_times": {"this_property": ["r²SCAN single point with electric field gradients (4 atoms, 17,248 k-points): 2.0 min on 4 vCPUs (Intel Xeon).", "r²SCAN single point with electric field gradients on a coarser k-mesh as a check (4 atoms, 6,498 k-points): 32 s on 4 vCPUs (Intel Xeon).", "r²SCAN single point (4 atoms, 3,388 k-points): 19 s on 4 vCPUs (AMD EPYC).", "Together these used 12 vCPU-minutes."]}}